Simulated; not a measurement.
{"formula": "Na3In3GeO8", "space_group": "R-3m", "property": "Bader charges", "method": {"name": "r²SCAN, with Bader's analysis of the density", "program": "our DFT code", "known_error": "In our tests on over 100 crystals, our DFT code's and VASP's mean charges of an element differed by 0.01 e in the median, and by about 0.3 e at most, in perchlorates, where our DFT code's match a calculation with all the electrons."}, "notes": ["A Bader charge is not an oxidation state: in a salt it's usually smaller, and in an alloy it also counts how the atoms share the space.", "Our own script averages the atoms' charges, and gives any maximum of the density on a bond between two like atoms of a non-metal or metalloid to those atoms.", "The remaining notes are on the crystal's structure and ground state.", "The gap in r²SCAN is typically 20 to 30% too narrow, by our tests."], "values": {"mean_charges_e": {"Na": 0.87, "In": 1.9, "Ge": 2.43, "O": -1.34}, "mean_basin_volumes_Å3": {"Na": 8.1, "In": 12.1, "Ge": 6.5, "O": 15.1}}, "structure": {"cell": {"a": 6.32, "c": 16.417}, "sites": [["Na", "9d", 0.5, 0, 0.5], ["In", "9e", 0.5, 0, 0], ["Ge", "3a", 0, 0, 0], ["O", "6c", 0, 0, 0.2629], ["O", "18h", 0.1483, 0.8517, 0.0651]], "relaxed_in": "r²SCAN", "starting_structure": "a calculated one from the Alexandria database"}, "ground_state": {"method": "r²SCAN", "program": "our DFT code", "energy_above_hull_meV_per_atom": 34, "magnetic_order": "none"}, "run_times": {"this_property": ["Our DFT code, r²SCAN single point with Bader charges (15 atoms, 6×6×6 k-mesh): 25 s on 4 vCPUs (Intel Xeon)."]}}